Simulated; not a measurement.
{"formula": "CaRu3O12", "space_group": "R3c", "property": "band gap", "method": {"name": "HSE06, without phonons or spin–orbit coupling", "program": "dft", "known_error": "In our tests HSE06 and r²SCAN disagreed on which magnets are half-metals, as on Co₂MnSi and Co₂FeSi, and we have no test of one spin's gap against measurement."}, "notes": ["HSE06 exaggerates a metal's splitting of the spins, and can make a half-metal of one that really has no such gap, or no moments.", "The calculation keeps the crystal's symmetry, so it could miss a gap that needs orbitals or charges to order, or atoms to pair.", "Spin–orbit coupling, which is left out, can open a gap in a partly filled 4d or 5d shell.", "An atomic sphere holds only a third to three quarters of a 4d or 5d ion's spin.", "The remaining notes are on the crystal's structure and ground state.", "Without a U, r²SCAN can turn an insulating oxide or halide with moments into a metal.", "r²SCAN can give a metal moments that are too large, or that the real one lacks, and can choose the wrong order."], "values": {"band_gap_eV": 0.0, "gap_of_one_spin_eV": 3.83, "sizes_of_the_largest_moments_within_atomic_spheres_μB": {"Ru": 0.26, "O": 0.1}}, "structure": {"cell": {"a": 9.501, "c": 22.873}, "sites": [["Ca", "6a", 0, 0, 0], ["Ru", "18b", 0.0457, 0.3056, 0.3717], ["O", "18b", 0.0398, 0.2067, 0.4357], ["O", "18b", 0.1322, 0.4279, 0.7101], ["O", "18b", 0.161, 0.4873, 0.9824], ["O", "18b", 0.2073, 0.1084, 0.6907]], "relaxed_in": "r²SCAN", "starting_structure": "a calculated one from the Alexandria database"}, "ground_state": {"method": "r²SCAN", "program": "dft", "energy_above_hull_meV_per_atom": 134, "band_gap_eV": 0.0, "magnetic_order": "ferromagnetic"}, "notes_on_the_results": {"notes": ["The bands touch, cross or nearly do, so any gap is under 0.05 eV.", "The band edges aren't followed once the gap has closed, so how far the bands overlap or have crossed is unknown.", "It is a half-metal in HSE06: the minority spin has a gap of 3.83 eV, with the Fermi level about 2.7 eV above the gap's lower edge.", "In r²SCAN it is a half-metal too.", "The remaining notes are on the crystal's structure and ground state.", "The ground state's Fermi level lies about 0.3 eV above a gap of about 2.4 eV, with 4 electrons between them for every 32 atoms."]}, "run_times": {"this_property": ["HSE06 single point with band energies, 2 runs (32 atoms, 3×3×3 k-mesh, bands at 6 k-points, spin-polarised): 8.3 to 8.9 min each on 32 vCPUs (AMD EPYC).", "PBEsol+U single point, 2 runs (32 atoms, 9 k-points, spin-polarised): 22 to 25 s each on 4 vCPUs (AMD EPYC).", "PBEsol+U search for the lowest filling of the orbitals (32 atoms, 9 k-points, spin-polarised, light settings): 8.0 min on 4 vCPUs (AMD EPYC).", "Together these used 9.8 vCPU-hours."]}}